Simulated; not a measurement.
{"formula": "LaBi", "space_group": "Fm-3m", "property": "electron–phonon coupling and superconductivity", "method": {"name": "An attempt at harmonic phonons and their coupling to the electrons by linear response in r²SCAN, without spin–orbit coupling, and then at the isotropic Eliashberg equations, with an assumed μ* of 0.13, the conventional value (arXiv:cond-mat/9604124), which we take at the phonons' root mean square energy", "program": "dft"}, "notes": ["Spin–orbit coupling is left out, which may matter with Bi.", "The second relaxation and the linear response have no dispersion forces."], "caution": "Some of these results are doubtful; see the notes after them.", "values": {"electron_phonon_coupling_lambda": null, "superconducting_temperature_K": null}, "structure": {"cell": {"a": 6.626}, "sites": [["La", "4a", 0, 0, 0], ["Bi", "4b", 0.5, 0.5, 0.5]], "relaxed_in": "r²SCAN+rVV10", "starting_structure": "a calculated one from the Materials Project"}, "measured": ["The measured resistivity is 49.5 μΩ cm, at 300 K, by electrical transport measurement, on a single crystal (Kumar et al., arXiv:1601.07494, 2016).", "A measured resistivity includes scattering by defects, and in a magnet by spins."], "ground_state": {"method": "r²SCAN+rVV10", "program": "dft", "energy_above_hull_meV_per_atom": 0, "magnetic_order": "none"}, "notes_on_the_results": {"notes": ["No value is given. It is a semimetal or a poor metal, with a plasma energy of 0.8 eV in r²SCAN, whose few carriers depend too much on the functional and the mesh.", "The run's numbers follow all the same. They may be far off.", "The DFT code relaxed the crystal again in r²SCAN, where its volume is 1.7% larger. Linear response gave its harmonic phonons and their coupling to the electrons, on a mesh that stands for a supercell 14 Å wide. The electrons' smearing of 0.4 eV, with which the phonons were calculated, can hide a weak charge-density wave. For the sums over the Fermi surface, the phonons and their coupling were interpolated onto a much denser mesh.", "Coupling: λ = 0.05, with 0.07 states per eV per atom at r²SCAN's Fermi level. The density of states is averaged over much less than 0.1 eV, and a mean over that range differs from it. The phonons that couple have a logarithmic mean of 10.2 meV and a root mean square of 11.9 meV, so λ⟨ω²⟩ = 6 meV². That product goes inversely as the mass of the atoms that move, so it weighs light atoms most, and compares the strength of scattering only between crystals of like masses. The highest phonon is 17.5 meV.", "Phonons under 13.6 meV give half of λ. By wavevector, the 1% of the zone that couples most strongly gives half. The three lowest of the 6 branches give 32%. By the atoms that move, La gives 0.03 and Bi gives 0.02.", "Transition: the isotropic Eliashberg equations give none down to 0.1 K with an assumed repulsion of μ* = 0.13, or even 0.10.", "The coupling makes the electrons 1 + λ = 1.05 times as heavy, and with that their heat capacity over the temperature is γ = 0.33 mJ/(mol K²) per formula unit. The bands alone give a plasma energy of E = 0.8 eV and a Fermi speed of v = 0.37 × 10⁶ m/s, in the mean over directions. With no isotropic transition, no gap, penetration depth or coherence length is given.", "With an eighth of the points on the mesh for the Fermi surface, λ comes out 14% lower. That is usually mostly the coarser mesh's own error, and no error bar. The density of states on the mesh for the Fermi surface is 10% below the converged one, so λ is probably about as much too low. The figure that is given for the states at the Fermi level is the converged one, and not the mesh's. The phonons' own mesh wasn't refined. The phonons were calculated directly at none of the wavevectors that would double the primitive cell, so an instability there could be missed. Correcting the interpolated phonons on a finer mesh of k-points moves λ by 16%, so it is rougher than usual.", "The remaining notes are on the crystal's structure and ground state.", "Spin–orbit coupling takes the ground state's density of states at the Fermi level from 0.08 to 0.16 per eV per atom."], "on_the_method": {"known_error": "In our tests on 39 superconductors it gave 0.3 to 5.5 times the measured transition temperature, and typically 1.3 times, on 20 its λ was typically 1.5 times the value inferred from experiment, and a few metals that hardly superconduct, or don't, got transitions of up to 12 K. Those runs had passed the checks that this one failed."}}, "run_times": {"this_property": ["r²SCAN single point (2 atoms, 5×5×5 k-mesh): 5 s on 4 vCPUs (AMD EPYC).", "r²SCAN relaxation, 2 runs (2 atoms): 8 s (11×11×11 k-mesh, 4 steps) and 9 s (14×14×14 k-mesh, 2 steps) on 4 vCPUs (AMD EPYC).", "r²SCAN DFPT electron–phonon coupling with its ground state, Boltzmann resistivity and Eliashberg equations (2 atoms, 9×9×9 k-mesh, 3×3×3 q-mesh, 26×26×26 fine k- and q-mesh): 5.0 min on 16 vCPUs (AMD EPYC).", "Together these used 82 vCPU-minutes."]}}